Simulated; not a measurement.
{"subject": "Diffusion of one Bi adatom on bare RuAl(110)", "series": ["Adatoms on bare RuAl(110), in which the adatom changes", "Bi adatoms on bare faces of compounds and semiconductors, in which the substrate changes"], "substrate": "The cell has Al₃₂Ru₃₂ and one adatom, in 11.91 × 10.31 Å at 125°, and is 21.8 Å high. The slab was cut from the bulk crystal, with 4 atomic layers. The lowest 2 are held at the bulk's places. Its lattice constants are r²SCAN+rVV10's. In r²SCAN+rVV10 this slab is slightly lower with weak magnetic moments, which may be an artefact of the functional. The clean slab was relaxed in each semilocal method, also from one random shake, which found nothing lower by over 0.02 eV.", "method": {"rev-vdW-DF2": "Plane-wave PAW in the DFT code, with a cutoff of 420 eV (the middle of a smooth one), 3 × 3 k-points centred on Γ, Gaussian smearing of 0.15 eV extrapolated to zero, and a dipole correction. Sites and saddles were run without spin, unless a test of each found a lower magnetic state. Each site and saddle is converged to 0.03 eV/Å on DFT's own forces, and each saddle's DFT curvature along its path is negative or nearly zero, unless a doubt says otherwise. Forces had an SCF tolerance of 1e-6 eV an atom, which is looser than the default. Each energy had the default, and the program's search for lower electronic states. In a magnetic slab that search keeps the order of the slab's moments.", "r²SCAN+rVV10": "Converged in the same way in the same cell, with a cutoff of 450 eV. Its points began at rev-vdW-DF2's, and it had no search of its own for other sites or paths.", "RPBE": "Converged in the same way in the same cell, with a cutoff of 420 eV. Its points began at rev-vdW-DF2's, and it had no search of its own for other sites or paths.", "search": "The learned potential PET-MAD-S v1.6.0 and then PET-OMat-S v1.0.0, corrected to this case's 16 rev-vdW-DF2 points, proposed the structures. From 9 unlike places it found 2 sites and traced 3 paths between sites. Exchange with the surface's atoms isn't covered. Every energy here is DFT's, but which sites a saddle joins, and the stability of each point in other directions, rest on that corrected potential.", "left_out": "The energies have no zero-point or thermal part, and no spin–orbit coupling. The cell is neutral, and the surface has no defects but those named."}, "known_errors": ["Against 87 measured barriers on flat faces, mostly of metals, r²SCAN+rVV10's median error is 26% (0.08 eV), more often too high than too low, which misses our mark of 20%. Between cases that share an adatom or a substrate and differ by over 0.1 eV, it has the right order in 169 of 186 pairs, with a mean error of 47% of the mean difference. The measurements have errors too, and those of different laboratories sometimes differ severalfold. Only 9 of them aren't on metals (Ge(001), Si(001), TiO2(110), graphene), and there the median error is 31% (0.09 eV), or 26% in PBEsol.", "Against 26 measured adsorption energies of metal atoms, nearly all on metals, r²SCAN+rVV10's median error is 26% (0.53 eV; always guessing the measured median gives 15%), and it binds too strongly in 21. That misses our mark of 10%.", "A harder search from other starts, begun on another potential, was made for 19 random cases of this sort (4 slower ones, on the less symmetric faces above all, had not ended, and may do worse). It changed 1 of 18 barriers by over 0.03 eV (+0.12 eV), and 3 more had a value in only one of the searches. Rearranged structures are only met by chance, and it met one over 0.1 eV below the usual search's lowest in 4 of those cases. In one its lowest site was 0.1 eV (3%) lower.", "Thicker or wider slabs of this sort weren't tried with an adatom."], "meanings": "An adsorption energy is from the clean slab and the free atom, and is negative where the atom binds. A barrier for hopping is the highest saddle on the lowest route that was found from the adatom's lowest site to a copy of it, less that site's energy. A structure counts as rearranged, and not as a site, if an atom of the slab has left its place, or if the adatom lies over 2 Å below where it would touch the slab from above (by covalent radii).", "doubts": ["Some of these results are doubtful; see the notes after them."], "energies_eV": {"barrier for hopping, in the easiest direction": {"rev-vdW-DF2": 0.526, "r²SCAN+rVV10": 0.569, "RPBE": 0.498}, "adsorption energy": {"rev-vdW-DF2": -3.966, "r²SCAN+rVV10": -3.869, "RPBE": -3.223}}, "agreement_between_methods": ["The barrier for hopping spans 0.071 eV among these 3 methods, or 13% of their mean size.", "The adsorption energy spans 0.743 eV among these 3 methods, or 20% of their mean size.", "They agree on the sign of each energy that more than one of them gives."], "rates_per_second": {"about": "At 25, 100, 250 and 400 °C, for crossing one copy of that saddle from the site that its barrier counts from, by transition-state theory with no tunnelling or recrossing. Every method takes rev-vdW-DF2's prefactors, which treat the adatom alone, on a held slab, as a quantum harmonic oscillator. The prefactors haven't been checked against measurements, and an error of 0.1 eV in a barrier changes a rate 49-fold at 25 °C and 5.6-fold at 400 °C.", "hopping, in the easiest direction": {"prefactor": "1.5e12, 1.5e12, 1.5e12, 1.5e12 (from vibrations of 1.1, 2.1 and 3.7 THz at the site, and 1.6 and 3.5 THz across the saddle)", "rev-vdW-DF2": "1.9e3, 1.2e5, 1.3e7, 1.7e8", "r²SCAN+rVV10": "3.6e2, 3.1e4, 4.9e6, 8.2e7", "RPBE": "5.7e3, 2.8e5, 2.4e7, 2.8e8", "fastest_over_slowest": "16, 9.1, 4.8, 3.4"}}, "routes_in_rev-vdW-DF2": {"barrier for hopping, in the easiest direction": "Routes of this height span the whole plane. On the corrected potential one of them has 1 move, of 3.0 Å, and advances by (3.0, 0.0) Å."}, "sites_and_saddles_in_rev-vdW-DF2": {"lowest site": {"nearest_neighbours_A": "2 Ru at 2.67", "height_over_the_clean_slab's_outermost_atom_A": 2.2, "most_displaced_atom_of_the_slab": "Ru, by 0.12 Å", "adatom's_Bader_charge_e": 0.14, "adatom's_Hirshfeld_moment_muB": 0.0, "change_in_the_work_function_eV": -0.3, "atoms_around_the_adatom_A": "Bi 0.00 0.00 0.00; Ru -1.58 0.00 -2.15; Ru 1.58 0.00 -2.15; Al 0.00 -2.10 -2.23; Al 0.00 2.10 -2.24; Al -2.98 2.14 -2.19; Al -2.98 -2.14 -2.19; Al 2.98 2.14 -2.19; Al 2.98 -2.14 -2.19; Al 0.00 0.00 -4.28"}, "saddle of the hop": {"energy_over_the_lowest_site_eV": 0.526, "nearest_neighbours_A": "1 Ru at 2.67, 1 Al at 2.70", "height_over_the_clean_slab's_outermost_atom_A": 2.22, "most_displaced_atom_of_the_slab": "Al, by 0.20 Å", "adatom's_Bader_charge_e": -0.07, "adatom's_Hirshfeld_moment_muB": 0.0, "change_in_the_work_function_eV": -0.19, "adatom's_rough_share_of_the_motion_along_the_path": 0.94, "atoms_around_the_adatom_A": "Bi 0.00 0.00 0.00; Ru 0.74 1.33 -2.20; Al -0.91 -0.84 -2.40; Al 2.16 -0.83 -2.19; Ru -2.34 1.29 -2.17; Ru 0.63 -2.89 -2.22; Al -0.83 3.38 -2.23"}, "other site 1": {"energy_over_the_lowest_site_eV": 0.305, "nearest_neighbours_A": "2 Al at 2.77, 2 Ru at 2.89", "height_over_the_clean_slab's_outermost_atom_A": 2.14, "most_displaced_atom_of_the_slab": "Al, by 0.17 Å", "adatom's_Bader_charge_e": -0.14, "adatom's_Hirshfeld_moment_muB": 0.0, "change_in_the_work_function_eV": -0.17, "atoms_around_the_adatom_A": "Bi 0.00 0.00 0.00; Al 1.62 0.00 -2.25; Al -1.62 0.00 -2.25; Ru 0.00 -2.03 -2.05; Ru 0.00 2.03 -2.05; Ru 0.00 0.00 -4.27; Ru 3.01 -2.14 -2.17; Ru -3.02 -2.14 -2.17; Ru 3.01 2.14 -2.17; Ru -3.01 2.14 -2.17"}}, "clean_surface": {"work_function_eV": {"rev-vdW-DF2": 4.91, "r²SCAN+rVV10": 4.83, "RPBE": 4.59}, "top_layer's_d_band_centre_from_the_Fermi_level_eV": {"rev-vdW-DF2": {"Ru": -0.86}}, "largest_Hirshfeld_moment_of_an_atom_muB": {"rev-vdW-DF2": 0.0, "r²SCAN+rVV10": 0.32, "RPBE": 0.0}}, "free_atom": {"moment_muB": {"rev-vdW-DF2": 3.0, "r²SCAN+rVV10": 3.0, "RPBE": 3.0}}, "notes_on_the_results": {"doubts": ["For the other site 1, the program warned in r²SCAN+rVV10 that a lower magnetic order may exist.", "For the lowest site, the program warned in r²SCAN+rVV10 that it couldn't confirm the electronic state as the lowest.", "The clean slab is magnetic in r²SCAN+rVV10 (up to 0.32 μB on an atom), but not in rev-vdW-DF2 and RPBE. That magnetism may be an error of the functional, which its values then carry."]}, "run_times": ["r²SCAN+rVV10 relaxation of a clean slab (64 atoms): 1,254 s on 16 vCPUs (AMD EPYC).", "rev-vdW-DF2 relaxation of a clean slab, 2 runs (64 atoms): 90 to 283 s each on 16 vCPUs (AMD EPYC).", "search for sites and paths on the learned potential PET-MAD-S v1.6.0 (65 atoms): 68 s on 8 vCPUs (Intel Xeon).", "rev-vdW-DF2 single points that steer the search in the DFT code, 3 runs (65 atoms): 11 to 15 s each on one H100.", "search for sites and paths on the learned potential PET-OMat-S v1.0.0, corrected to the DFT points so far, 3 runs (65 atoms): 80 to 157 s each on 8 vCPUs (Intel Xeon).", "rev-vdW-DF2 points that settle a minimum, and its search for lower states, in the DFT code, 2 runs (65 atoms): 30 to 37 s each on one H100.", "rev-vdW-DF2 points that settle a saddle, and its search for lower states, in the DFT code (65 atoms): 34 s on one H100.", "rev-vdW-DF2 single point of a clean slab, with the search for lower states, in the DFT code (64 atoms): 183 s on 16 vCPUs (AMD EPYC).", "rev-vdW-DF2 states of a free atom in the DFT code (1 atoms): 22 s on 8 vCPUs (AMD EPYC).", "rev-vdW-DF2 single points for the adatom's vibrations in the DFT code, 2 runs (65 atoms): 17 to 22 s each on one H100.", "r²SCAN+rVV10 single point of a clean slab, with the search for lower states, in the DFT code (64 atoms): 363 s on 16 vCPUs (AMD EPYC).", "r²SCAN+rVV10 states of a free atom in the DFT code (1 atoms): 44 s on 8 vCPUs (AMD EPYC).", "r²SCAN+rVV10 points that settle a minimum, and its search for lower states, in the DFT code, 2 runs (65 atoms): 31 to 60 s each on one H100.", "r²SCAN+rVV10 points that settle a saddle, and its search for lower states, in the DFT code (65 atoms): 38 s on one H100.", "RPBE relaxation of a clean slab, 2 runs (64 atoms): 79 to 199 s each on 16 vCPUs (AMD EPYC).", "RPBE single point of a clean slab, with the search for lower states, in the DFT code (64 atoms): 186 s on 16 vCPUs (AMD EPYC).", "RPBE states of a free atom in the DFT code (1 atoms): 14 s on 8 vCPUs (AMD EPYC).", "RPBE points that settle a minimum, and its search for lower states, in the DFT code, 2 runs (65 atoms): 24 to 26 s each on one H100.", "RPBE points that settle a saddle, and its search for lower states, in the DFT code (65 atoms): 29 s on one H100."]}